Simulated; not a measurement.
{"formula": "Cs3Pr2PmS6", "space_group": "C2/m", "property": "point defect", "of": {"defect": "Mn on Pm's site"}, "method": {"name": "r²SCAN+rVV10 supercell at one k-point, searched from several starting structures in PBEsol, corrected for its size, and set against HSE06's band edges", "program": "VASP 6.6.1, with our DFT code for the band edges and the permittivity, and pydefect 0.10.1 for the correction", "known_error": "Twenty-nine levels of Ti to Cu, nearly all in tetrahedral semiconductors, were 0.2 eV from measured ones on average, but both in gaps of over 3.5 eV were 0.8 too high; formation energies were 0.5 eV off for Schottky and Frenkel pairs, nearly all in halides, and a like calculation of neutral oxygen vacancies was 0.8 eV off."}, "notes": ["Charges from +4 to −2 were calculated, in a supercell of 48 atoms whose images lie 11.9 Å apart. There, at one mean-value k-point, away from Γ, VASP relaxed 42 defect structures with PBEsol, and then, with r²SCAN+rVV10, the best at each charge that the defect held. A relaxation stops, often at its first step in the second functional, once it is predicted to gain under 4 meV more in the first or 8 meV in the second, and that gain is counted. One that runs out of steps may have up to 50 meV left. The size correction (after Kumagai and Oba) uses a static permittivity of 8.7 to 14.4 by axis.", "Where Mn has a partly filled d or f shell, its levels are less sure, since r²SCAN misplaces such a shell.", "The remaining notes are on the crystal's structure and ground state.", "Pr and Pm are calculated as trivalent, with their 4f electrons held in the core, so those moments and levels are left out. Their PAW files are pslibrary's, regenerated with an added f projector that was set by agreement with VASP.", "The gap in r²SCAN+rVV10 is usually too narrow, but the 4f levels that are left out, above all Pr's and Tb's, can really lie inside a wide gap, and make the real one narrower still."], "caution": "Some of these results are doubtful; see the notes after them.", "values": {"host_band_gap_eV": 3.0, "stable_charges": [3, 1, 0, -1], "transition_levels": [{"charges": "+3/+1", "above_valence_band_eV": 0.31, "below_conduction_band_eV": 2.69}, {"charges": "+1/0", "above_valence_band_eV": 1.06, "below_conduction_band_eV": 1.95}, {"charges": "0/-1", "above_valence_band_eV": 1.36, "below_conduction_band_eV": 1.64}], "formation_energy_with_fermi_level_at_valence_band_top_eV": {"+4": 0.51, "+3": -0.1, "+2": 0.45, "+1": 0.52, "0": 1.58, "-1": 2.94}, "formation_energy_with_fermi_level_in_mid_gap_eV": 1.44, "growth_for_these_energies": {"favours_the_defect": "most", "chemical_potentials_from_elements_at_0_K_eV": {"Mn": -2.27, "Pm": -5.95}, "in_equilibrium_with": ["solid CsPmS₂ (structure by analogy)", "solid Cs₂S₃ from the Materials Project", "solid Cs₂S₅ from the Materials Project", "solid Cs₂Mn₃S₄ from the Materials Project"]}, "unpaired_electrons_outside_4f_shells": {"+3": 3, "+1": 3, "0": 4, "-1": 5}, "capture_of_a_carrier": {"charge_before": 0, "captures": "electron", "zero_phonon_line_eV": 1.64, "relaxation_energy_eV": null, "mean_phonon_energy_meV": null, "huang_rhys_factor": null, "classical_barrier_to_nonradiative_capture_eV": null, "emission_peak_if_radiative_eV": null, "emission_width_at_300_K_eV": null}}, "structure": {"cell": {"a": 7.309, "b": 12.66, "c": 8.42, "beta": 106.81}, "sites": [["Cs", "2a", 0, 0, 0], ["Cs", "4g", 0, 0.3327, 0], ["Pr", "4h", 0, 0.1667, 0.5], ["Pm", "2d", 0, 0.5, 0.5], ["S", "4i", 0.2336, 0, 0.6893], ["S", "8j", 0.2278, 0.3352, 0.6891]], "relaxed_in": "r²SCAN+rVV10", "starting_structure": "a calculated one from the Alexandria database"}, "ground_state": {"method": "r²SCAN+rVV10", "program": "our DFT code", "energy_above_hull_meV_per_atom": 3, "magnetic_order_without_4f_moments": "none"}, "notes_on_the_results": {"notes": ["Aligned by the mean electrostatic potential, HSE06's valence-band top lies 0.38 eV below r²SCAN+rVV10's, and its conduction-band bottom 0.21 eV above r²SCAN+rVV10's, whose gap is 2.41 eV with the supercell's settings. The 4f electrons of Pr and Pm are held in the core, so any band edge, level or trapping that they would bring is left out. Unless it is said below, a deep level stays put while those edges move, so its depth changes by that edge's shift.", "The level (+3/+1) takes more than one electron at once (negative U), and there the charge +2 lies 0.24 eV higher.", "At a charge of +3, with three unpaired electrons and 91% of the atoms' spin on one Mn, it has 6 S at 2.29 to 2.52 Å, where Pm had 6 S at 2.85 Å, and lies 0.4 Å off the site, and 2 S atoms have moved 0.9 to 1.0 Å towards the defect's site, and two S have formed a bond of 2.10 Å. At a charge of +1, with three unpaired electrons and 89% of the atoms' spin on one Mn, it has 6 S at 2.47 to 2.50 Å, where Pm had 6 S at 2.85 Å. At a charge of 0, with four unpaired electrons and 93% of the atoms' spin on one Mn, it has 6 S at 2.48 to 2.96 Å, where Pm had 6 S at 2.85 Å. At a charge of −1, with five unpaired electrons and 97% of the atoms' spin on one Mn, it has 6 S at 2.76 to 2.79 Å, where Pm had 6 S at 2.85 Å.", "These energies put the crystal 3 meV per atom above its competing phases of other formulas, which is within the functional's error, so it is taken as level with them, which narrows the chemical potentials' range or fixes them.", "At a charge of 0 the defect can capture an electron from the conduction-band bottom, which frees 1.64 eV. The energy that the atoms then give to phonons is too sensitive to the small forces that were left on the initial structure, so it isn't given, and nor is what follows from it. Any error in HSE06's gap passes into these energies. Transitions within Mn's own d or f shells weren't calculated.", "With the Fermi level at the valence-band top, the formation energy is 8.24 eV at a charge of −2. By these runs that charge is never stable, and in a larger cell the defect may not keep it.", "Elemental Mn is taken as antiferromagnetic, body-centred cubic δ-Mn. That came out below α-Mn, the real form at room temperature, in the collinear magnetic orders that we calculated. With the Fermi level less than 0.03 eV above the valence-band top, or less than 0.07 eV below the conduction-band bottom, its energy is below zero, so it would form until it had pushed the Fermi level back.", "At a charge of +4, where it isn't stable, the last carriers may be the band's own, which only so small a cell holds near the defect. The size correction reaches 1.9 eV, so the energy at a charge of +4 is less sure. The level (+3/+1) lies inside r²SCAN's own valence band, and would leave the gap if it moved with that edge to HSE06's. Only the nearest neighbours are listed, so longer bonds may be left out. HSE06 often makes so wide a gap too narrow, by a few tenths of an eV or, in the widest, by over 2 eV, so levels may lie further from one edge or both than is given, and one just inside the true gap may be missed. The edges' error also passes into the formation energies of charged states, and of those with a shallow or localised carrier."]}, "run_times": {"this_property": ["Our DFT code, r²SCAN single point, 2 runs (12 atoms): 15 s (30 k-points) and 28 s (100 k-points) on 4 vCPUs (Intel Xeon).", "Our DFT code, r²SCAN single point with band energies, 2 runs (12 atoms, 30 k-points): 12 s (bands at 77 k-points) and 14 s (bands at 51 k-points) on 16 vCPUs (Intel Xeon).", "Our DFT code, r²SCAN single point with band energies, 2 runs (12 atoms): 18 s (48 k-points, bands at 4 k-points) and 29 s (30 k-points, bands at 36 k-points) on 4 vCPUs (Intel Xeon).", "Our DFT code, HSE06 single point with band energies (12 atoms, 30 k-points, bands at 5 k-points): 2.4 min on 16 vCPUs (AMD EPYC).", "Our DFT code, r²SCAN DFPT Γ-point phonons, permittivity and Born charges with their ground state (12 atoms, 45 k-points, 288-point k-mesh for the field's response in a reduced basis, 336-point k-mesh for the sum of the electric susceptibility): 4.1 min on 16 vCPUs (AMD EPYC).", "pydefect, finite-size charge corrections, 47 runs: 1 to 3 s each on 4 vCPUs (AMD EPYC), summing to 94 s.", "Its runs, timed or not, include those on the perfect crystal, and any on an element, but not those behind its hull of competing phases."]}}